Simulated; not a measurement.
{"material": "amorphous SiO₂/largely crystalline HfO₂ with an oxide layer of C, at 10.9×10¹⁴ cations/cm²", "family": "thinner and thicker dipole layers between amorphous silica and largely crystalline hafnia", "design": {"dopant": "C", "codopant": null, "share": 50, "cations": 12}, "added_cations_1e14_per_cm2": {"C": 10.88}, "method": "Learned potentials made this structure. NEP89 quenched the two films, and PET-MAD relaxed them, and then, with every mass set to 25 u, melted the middle of the stack at 5000 K, held it at 3200 K for 4.5 ps, cooled it to 1400 K in 9 ps and then to 100 K, and relaxed it. r²SCAN at 500 eV (PAW, Γ point, dipole correction) then relaxed it for up to 12 steps, towards 0.12 eV/Å. Atoms tagged 0 stayed where the potentials put them, and those tagged 2 moved as one body. The undoped stacks' and crystalline oxides' values were calculated beforehand in the DFT code, with the same PAW files. A threshold shift is the vacuum step of a blank, which is the same stack with a layer of HfO₂, less this stack's. In trials with C alone, at eight cations a cell, no chain of bonds joined the silica to the hafnia in 12 of 16 cells. The shift of such a cell is that of two separate faces with the oxide between them, and not of a bonded gate stack. About half of the carbon was free CO₂. The blank's layer has as many cations as this one. What HSE06 adds to the blank is taken from a blank with eight. No cell was tested for whether bonds still join the silica to the hafnia.", "check_against_measurements": "At this dose the method failed its check. With La, Al and Y, mean shifts from the blank were 0.37 V off, where predicting no shift gives 0.29, though the three came out in the measured order. From the stack with no layer, which wasn't the check's zero, they were 0.20 V off. The measured values were interpolated or scaled from other doses, and the other elements and quantities are unchecked at this one. No measured shift was compared for C.", "limits": "There is no silicon channel, gate metal or fixed charge, and the layer was put at the interface by hand. The potentials have no explicit long-range electrostatics. PET-MAD's energies favour large dipoles more than r²SCAN's do, so it probably exaggerates differences between layers. The slab's free faces can set its gap. The melt's height is fixed by an assumed volume for each oxide, which the added thickness mostly repeats.", "note": "This is one small glass. Its step scatters from glass to glass by 0.6 to 1.2 V, depending on the layer, so only the mean of many is a prediction. A state's shares are as the DFT code divides it among the atoms, and another division would give other shares.", "zero_of_the_shifts": "The blank only adds HfO₂ to HfO₂, which should shift nothing, yet its vacuum step lies 0.41 ± 0.05 V from that of the stack with no layer, for an unknown cause. So the zero of these shifts is unsure by about that much, and those from the blank were mostly more negative than the measured ones.", "left_out_of_the_mean_because": "the gap was under 0.2 eV", "r2SCAN": {"vacuum_step_hafnia_less_silica_eV": -4.016, "slab_gap_eV": 0.014, "highest_filled_state_shares": {"Si": 0.0, "O": 0.41, "Hf": 0.57, "C": 0.02}, "lowest_empty_state_shares": {"Si": 0.02, "O": 0.97, "Hf": 0.0, "C": 0.01}, "threshold_shift_V": 1.901, "largest_force_left_eV_per_angstrom": 0.523, "dopants": {"C": {"effective_coordination_number": 2.12, "oxygen_bond_angstrom": 1.18, "share_of_its_oxygens_on_Si": 0.0, "share_of_its_oxygens_on_Hf": 0.35}}, "Si_O_Si_bridges": 48, "oxygens_on_one_Si": 1, "O_O_bonds": 0}, "structure_from_the_learned_potentials": {"cell_angstrom": [10.5, 10.5, 32.0], "elements": "Si O Si O Si O Si Si O O O Si O Si O O O Si O O O O Si O Si O O O O Si O O O O O O Si Si Si Si Si O O O O O Si O O O O O O O O O Si O O O Si Si O O O Si O Si O O Si Si O O Hf Hf O O Hf O Hf O O O O Hf Hf O Hf O Hf O O Hf O O O O O Hf O Hf O O O O Hf O O O O Hf O O Hf O O Hf Hf O O Hf O Hf Hf O Hf O O O Hf O O O Hf O O O O O O Hf Hf O C O O O O O C O O O O O C O C O O O O O C C C C O O C O O C O C O O O C", "tags": "010100001111110111111101100110010010111010000111100000100001010011010010121221122121122112221112211121211111221211112211122212121221221222121222111111111111111111111111111111111111", "positions_angstrom": [[3.743, 9.258, 7.169], [4.965, 4.019, 10.724], [0.996, 9.025, 6.328], [3.578, 1.854, 10.606], [5.669, 6.847, 7.335], [3.729, 0.395, 7.383], [1.188, 6.043, 6.008], [9.689, 3.949, 5.777], [8.454, 9.332, 12.644], [1.209, 7.664, 10.113], [8.513, 4.124, 12.482], [8.716, 1.285, 9.236], [2.702, 4.074, 9.472], [1.652, 4.444, 10.66], [6.398, 7.084, 8.76], [10.348, 3.425, 17.422], [4.1, 2.849, 12.959], [7.392, 5.315, 12.309], [0.248, 4.659, 9.879], [9.0, 0.081, 10.307], [6.021, 4.741, 12.969], [1.681, 3.209, 11.76], [3.985, 4.706, 6.13], [8.979, 1.465, 12.551], [2.916, 2.165, 12.052], [5.349, 4.508, 5.204], [6.988, 3.467, 7.037], [8.659, 2.606, 10.213], [2.534, 0.718, 12.634], [10.188, 5.199, 8.442], [9.614, 4.097, 7.404], [0.304, 10.074, 12.245], [8.946, 6.193, 8.727], [3.477, 3.138, 6.368], [0.399, 7.23, 12.817], [4.702, 2.614, 8.45], [5.4, 3.466, 12.189], [8.452, 7.835, 12.076], [4.01, 3.165, 9.75], [4.295, 1.884, 7.065], [8.211, 2.673, 11.79], [2.595, 9.152, 6.02], [4.532, 5.652, 7.38], [8.241, 4.316, 5.071], [0.747, 9.041, 7.938], [2.148, 5.754, 11.506], [1.585, 7.262, 11.648], [7.946, 7.927, 10.549], [9.85, 6.989, 11.801], [8.18, 1.117, 6.033], [0.695, 7.567, 5.661], [9.844, 1.242, 8.043], [0.072, 10.287, 5.839], [0.232, 5.026, 5.191], [1.876, 10.163, 10.193], [2.716, 5.594, 5.604], [6.854, 4.629, 5.886], [5.634, 1.477, 6.253], [7.288, 1.22, 8.444], [6.605, 2.393, 11.962], [9.772, 1.103, 6.391], [9.307, 0.02, 11.915], [5.046, 8.304, 6.832], [3.22, 8.6, 8.562], [7.292, 5.465, 10.692], [7.67, 6.626, 9.623], [6.85, 6.189, 6.396], [1.749, 8.88, 9.194], [0.929, 5.877, 7.619], [10.278, 2.436, 5.593], [1.846, 10.005, 11.816], [7.044, 1.832, 6.948], [4.829, 7.353, 14.339], [2.995, 3.074, 24.916], [5.333, 1.333, 21.642], [1.746, 6.566, 26.502], [5.85, 4.82, 26.926], [7.531, 2.537, 18.309], [2.646, 10.094, 22.8], [0.6, 4.817, 26.929], [1.747, 3.068, 26.502], [4.095, 1.332, 23.252], [8.244, 3.068, 24.916], [6.796, 1.321, 23.095], [1.595, 1.383, 23.042], [9.658, 8.316, 25.398], [6.996, 3.069, 26.503], [6.827, 4.813, 23.012], [2.705, 3.084, 22.781], [0.602, 8.317, 26.923], [4.409, 8.32, 25.398], [5.524, 10.07, 25.113], [9.337, 4.792, 23.244], [5.396, 4.71, 21.56], [4.066, 3.051, 21.304], [0.602, 1.319, 26.925], [8.244, 6.571, 24.916], [9.362, 1.261, 23.164], [3.634, 6.328, 20.99], [5.413, 8.463, 21.602], [3.043, 4.822, 26.874], [7.898, 6.57, 22.809], [0.272, 6.565, 25.113], [7.771, 7.336, 18.214], [4.12, 8.206, 23.152], [1.568, 8.2, 22.944], [7.926, 10.108, 22.843], [9.37, 8.411, 23.192], [0.274, 3.069, 25.112], [2.993, 10.068, 24.915], [9.292, 3.094, 21.31], [9.659, 4.816, 25.399], [1.526, 4.879, 22.946], [4.022, 10.11, 21.328], [0.16, 1.446, 21.565], [9.158, 9.951, 21.117], [8.294, 1.322, 26.874], [1.745, 10.067, 26.5], [0.066, 8.285, 21.558], [1.144, 10.089, 21.394], [6.529, 10.111, 21.273], [9.659, 1.319, 25.398], [5.851, 1.318, 26.928], [6.995, 6.569, 26.501], [7.941, 3.057, 22.821], [3.044, 8.319, 26.873], [2.691, 6.534, 22.916], [3.043, 1.32, 26.867], [6.841, 8.354, 23.059], [8.29, 4.82, 26.871], [4.409, 4.82, 25.399], [9.384, 6.546, 21.375], [8.294, 8.319, 26.874], [8.243, 10.07, 24.917], [10.491, 4.738, 21.573], [5.523, 3.069, 25.114], [2.994, 6.569, 24.916], [5.852, 8.321, 26.925], [6.278, 6.605, 21.317], [0.27, 10.068, 25.112], [4.126, 4.887, 23.185], [4.411, 1.319, 25.397], [6.997, 10.069, 26.503], [5.523, 6.571, 25.111], [7.855, 8.398, 17.75], [5.118, 5.844, 17.17], [1.96, 5.072, 15.973], [10.133, 8.962, 19.43], [1.436, 6.544, 20.884], [10.3, 4.841, 19.256], [4.865, 8.261, 15.052], [2.619, 6.188, 18.975], [6.544, 3.043, 21.261], [5.428, 9.497, 12.01], [7.913, 9.473, 17.317], [2.174, 7.377, 15.822], [10.326, 4.126, 18.327], [4.966, 2.721, 16.56], [3.93, 8.863, 18.759], [8.092, 2.911, 15.291], [10.01, 0.743, 19.526], [5.552, 9.906, 9.733], [2.49, 8.532, 12.174], [8.23, 5.189, 15.709], [8.163, 4.049, 15.486], [2.569, 6.339, 20.161], [6.646, 1.944, 18.733], [4.052, 2.073, 16.235], [3.002, 9.32, 18.274], [4.91, 9.149, 15.807], [2.069, 6.224, 15.887], [4.869, 8.384, 19.288], [7.617, 6.776, 12.98], [5.242, 5.317, 18.18], [5.394, 4.764, 19.201], [9.763, 10.07, 19.877], [3.14, 1.425, 15.951], [1.286, 3.097, 21.193], [5.742, 1.352, 19.19], [5.493, 9.7, 10.869]]}, "structure_after_r2SCAN": {"cell_angstrom": [10.5, 10.5, 32.0], "elements": "Si O Si O Si O Si Si O O O Si O Si O O O Si O O O O Si O Si O O O O Si O O O O O O Si Si Si Si Si O O O O O Si O O O O O O O O O Si O O O Si Si O O O Si O Si O O Si Si O O Hf Hf O O Hf O Hf O O O O Hf Hf O Hf O Hf O O Hf O O O O O Hf O Hf O O O O Hf O O O O Hf O O Hf O O Hf Hf O O Hf O Hf Hf O Hf O O O Hf O O O Hf O O O O O O Hf Hf O C O O O O O C O O O O O C O C O O O O O C C C C O O C O O C O C O O O C", "tags": "010100001111110111111101100110010010111010000111100000100001010011010010121221122121122112221112211121211111221211112211122212121221221222121222111111111111111111111111111111111111", "positions_angstrom": [[3.743, 9.258, 7.169], [4.903, 4.073, 10.702], [0.996, 9.025, 6.328], [3.613, 1.854, 10.597], [5.669, 6.847, 7.335], [3.729, 0.395, 7.383], [1.188, 6.043, 6.008], [9.689, 3.949, 5.777], [8.449, 9.292, 12.644], [1.22, 7.606, 10.113], [8.502, 4.072, 12.474], [8.715, 1.27, 9.228], [2.645, 4.044, 9.462], [1.592, 4.418, 10.659], [6.398, 7.084, 8.76], [10.008, 3.356, 16.904], [4.068, 2.874, 12.932], [7.424, 5.287, 12.282], [0.189, 4.599, 9.865], [8.955, 0.066, 10.308], [6.028, 4.752, 12.939], [1.641, 3.134, 11.715], [3.985, 4.706, 6.13], [8.851, 1.431, 12.573], [2.899, 2.136, 12.023], [5.349, 4.508, 5.204], [6.988, 3.467, 7.037], [8.666, 2.585, 10.209], [2.553, 0.681, 12.6], [10.188, 5.199, 8.442], [9.614, 4.097, 7.404], [0.265, 10.17, 12.257], [8.946, 6.193, 8.727], [3.477, 3.138, 6.368], [0.758, 6.999, 13.382], [4.702, 2.614, 8.45], [5.357, 3.5, 12.145], [8.602, 7.799, 12.068], [3.977, 3.178, 9.729], [4.295, 1.884, 7.065], [8.164, 2.645, 11.758], [2.595, 9.152, 6.02], [4.532, 5.652, 7.38], [8.241, 4.316, 5.071], [0.747, 9.041, 7.938], [1.992, 5.711, 11.524], [1.316, 7.198, 11.778], [8.009, 7.889, 10.568], [10.087, 7.186, 11.846], [8.18, 1.117, 6.033], [0.695, 7.567, 5.661], [9.844, 1.242, 8.043], [0.072, 10.287, 5.839], [0.232, 5.026, 5.191], [1.828, 10.145, 10.178], [2.716, 5.594, 5.604], [6.854, 4.629, 5.886], [5.634, 1.477, 6.253], [7.288, 1.22, 8.444], [6.547, 2.422, 11.878], [9.772, 1.103, 6.391], [9.252, 0.013, 11.917], [5.046, 8.304, 6.832], [3.22, 8.6, 8.562], [7.29, 5.453, 10.677], [7.676, 6.623, 9.616], [6.85, 6.189, 6.396], [1.737, 8.819, 9.212], [0.929, 5.877, 7.619], [10.278, 2.436, 5.593], [1.794, 9.982, 11.798], [7.044, 1.832, 6.948], [4.661, 7.312, 13.774], [2.526, 3.239, 24.278], [4.902, 1.486, 21.011], [1.278, 6.73, 25.864], [5.381, 4.985, 26.288], [7.006, 2.492, 17.732], [2.197, 10.271, 22.144], [0.131, 4.981, 26.291], [1.278, 3.233, 25.864], [3.673, 1.5, 22.624], [7.776, 3.232, 24.278], [6.372, 1.476, 22.454], [1.149, 1.565, 22.43], [9.19, 8.481, 24.76], [6.528, 3.233, 25.865], [6.4, 4.968, 22.384], [2.285, 3.245, 22.11], [0.133, 8.481, 26.285], [3.94, 8.485, 24.76], [5.055, 10.234, 24.475], [8.898, 5.004, 22.626], [4.96, 4.879, 20.958], [3.653, 3.208, 20.64], [0.133, 1.483, 26.287], [7.775, 6.736, 24.278], [8.925, 1.419, 22.532], [3.276, 6.598, 20.424], [4.939, 8.598, 21.003], [2.574, 4.986, 26.236], [7.47, 6.738, 22.135], [-0.196, 6.729, 24.475], [7.201, 7.688, 17.543], [3.671, 8.426, 22.557], [1.155, 8.486, 22.409], [7.492, 10.255, 22.18], [8.909, 8.516, 22.586], [-0.194, 3.233, 24.474], [2.524, 10.232, 24.277], [8.892, 3.298, 20.707], [9.19, 4.981, 24.761], [1.119, 4.937, 22.366], [3.577, 10.28, 20.675], [-0.261, 1.641, 20.917], [8.679, 10.063, 20.48], [7.825, 1.486, 26.236], [1.277, 10.231, 25.862], [-0.326, 8.337, 20.985], [0.692, 10.253, 20.788], [6.071, 10.253, 20.653], [9.191, 1.484, 24.76], [5.382, 1.483, 26.29], [6.526, 6.734, 25.863], [7.525, 3.221, 22.158], [2.575, 8.483, 26.235], [2.086, 6.716, 22.278], [2.574, 1.485, 26.23], [6.39, 8.519, 22.434], [7.822, 4.984, 26.233], [3.94, 4.984, 24.761], [8.837, 6.703, 20.625], [7.826, 8.484, 26.236], [7.774, 10.235, 24.279], [10.115, 5.015, 20.97], [5.054, 3.234, 24.476], [2.525, 6.734, 24.278], [5.383, 8.486, 26.287], [5.867, 6.766, 20.708], [-0.198, 10.232, 24.474], [3.684, 5.001, 22.563], [3.942, 1.483, 24.759], [6.528, 10.234, 25.865], [5.054, 6.735, 24.473], [7.235, 8.831, 17.342], [4.831, 6.075, 16.603], [1.583, 5.279, 15.66], [9.748, 9.083, 18.84], [1.114, 6.759, 20.124], [9.992, 4.958, 18.585], [4.825, 8.133, 14.569], [2.437, 6.268, 18.344], [6.119, 3.198, 20.636], [5.366, 9.754, 12.089], [7.26, 9.983, 17.18], [2.195, 7.52, 15.644], [10.004, 4.144, 17.736], [4.22, 3.173, 16.188], [3.701, 9.243, 18.044], [7.074, 2.562, 14.854], [9.6, 0.863, 18.949], [5.561, 9.928, 9.781], [2.321, 8.505, 12.17], [7.485, 4.682, 15.728], [7.281, 3.627, 15.269], [2.289, 6.532, 19.498], [6.072, 1.978, 18.153], [3.254, 2.694, 15.737], [2.911, 9.864, 17.495], [5.0, 8.938, 15.399], [1.868, 6.406, 15.607], [4.504, 8.597, 18.626], [7.813, 6.698, 12.971], [4.928, 5.517, 17.596], [5.065, 4.927, 18.604], [9.347, 10.176, 19.289], [2.291, 2.203, 15.336], [0.876, 3.266, 20.54], [5.119, 1.452, 18.603], [5.46, 9.84, 10.931]]}, "run_times": ["melt and quench of 2 cells with the learned potential PET-MAD, 64 runs (180 atoms): 2,877 to 6,051 s each on 4 vCPUs (AMD EPYC, Intel Xeon).", "r²SCAN relaxation, 117 runs (180 atoms): 285 to 1,718 s each on 16 vCPUs (AMD EPYC, Intel Xeon).", "HSE06 single point, 3 runs (180 atoms): 545 to 676 s each on 16 vCPUs (AMD EPYC).", "r²SCAN relaxation, 4 runs (180 atoms): 902 to 1,943 s each on 16 vCPUs (AMD EPYC, Intel Xeon)."]}